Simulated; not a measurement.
{"formula": "CaNb2O6", "space_group": "C2/m", "property": "surface energy and band edges", "of": {"face": "(0 1 0)", "termination": "CaNb2O6, with CaNb2O6 at 1.91 Å beneath it as cut"}, "method": {"name": "r²SCAN on a slab, with HSE06 for the band edges that are marked so", "program": "dft", "known_error": "In our tests on ten faces, ionisation energies were on average 0.4 eV off in HSE06 and 0.8 in r²SCAN, and up to 1.1 and 1.7 too low (MgO), and seven faces' affinities 0.3 and 0.4 eV off on average, and up to 0.9 and 1.2; the surface energy is untested."}, "notes": ["The band edges are the crystal's own, and leave out the face's states in the gap.", "The cut breaks 6.2 Ca–O (2.41 Å) and 6.2 Nb–O (1.99 Å) bonds per nm², for the two new faces together.", "The slab is bare and stoichiometric. A learned potential (PET-OMat) chose its cut and starting positions, from which r²SCAN relaxed it, with its middle held. A reconstruction may have been missed.", "The remaining notes are on the crystal's structure and ground state.", "In a wide-gap oxide of Ti, V, Nb, Ta, Mo or W, the gap in r²SCAN is typically 0 to 15% below the measured edge of absorption, by our tests."], "caution": "Some of these results are doubtful; see the notes after them.", "values": {"surface_energy_J_per_m2": 1.02, "ionisation_energy_eV": 7.14, "electron_affinity_eV": 2.95, "ionisation_energy_hse06_eV": 7.88, "electron_affinity_hse06_eV": 2.61, "gap_at_face_eV": 3.79, "filled_surface_states_above_valence_top_eV": 0.4, "tensile_surface_stress_averaged_over_directions_N_per_m": 1.3, "outer_atoms_move_out_from_slab_middle_A": {"Ca": -0.23, "Nb": -0.09, "O": {"least": -0.01, "greatest": 0.29}}}, "structure": {"cell": {"a": 9.99, "b": 3.816, "c": 7.229, "beta": 115.86}, "sites": [["Ca", "2a", 0, 0, 0], ["Nb", "4i", 0.1799, 0, 0.6305], ["O", "4i", 0.0182, 0, 0.6888], ["O", "4i", 0.2994, 0, 0.432], ["O", "4i", 0.3377, 0, 0.8804]], "relaxed_in": "r²SCAN", "starting_structure": "a calculated one from the Alexandria database", "slab": {"atoms": 81, "thickness_A": 17.2, "surface_cell": {"a": 7.23, "b": 9.44, "gamma": 72.3}}}, "ground_state": {"method": "r²SCAN", "program": "dft", "energy_above_hull_meV_per_atom": 16, "magnetic_order": "none"}, "notes_on_the_results": {"notes": ["The surface stress isn't converged with thickness: a thinner slab gives 1.1 N/m.", "The remaining notes are on the crystal's structure and ground state.", "The crystal lies 16 meV per atom above another structure of this formula, a measured one (COD 9000191) in space group Pbcn."]}, "run_times": {"this_property": ["The learned potential PET-OMat, first guess at the structure, which DFT may not use (9 atoms): 11 s on 4 vCPUs (AMD EPYC).", "The learned potential PET-OMat, screening and relaxations of candidate slabs, 3 runs (at most 128 atoms): from 68 s (1 face) to 6.6 min (13 faces) on 16 vCPUs, summing to 9.1 min.", "r²SCAN relaxation in a fixed cell, 8 runs (cell with vacuum): from 9 s (18 atoms, 15 k-points, 5 steps) to 35 s (81 atoms, 6 k-points, 8 steps) on 16 vCPUs (AMD EPYC), summing to 2.7 min.", "r²SCAN single point, 10 runs: from 9 s (9 atoms, 126 k-points) to 29 s (54 atoms, 4 k-points, cell with vacuum) on 4 vCPUs (AMD EPYC), summing to 2.8 min.", "r²SCAN single point, 6 runs (cell with vacuum): from 12 s (27 atoms, 36 k-points) to 23 s (81 atoms, 9 k-points) on 16 vCPUs (AMD EPYC), summing to 1.7 min.", "r²SCAN single point with band energies, 4 runs (cell with vacuum): from 21 s (27 atoms, 36 k-points, bands at 43 k-points) to 47 s (81 atoms, 9 k-points, bands at 17 k-points) on 16 vCPUs (AMD EPYC), summing to 2.4 min.", "r²SCAN single point with band energies, 2 runs (9 atoms, bands at 1 k-point): 4 s (50 k-points) and 4 s (81 k-points) on 4 vCPUs (AMD EPYC).", "HSE06 single point with band energies (9 atoms, 50 k-points, bands at 6 k-points): 11 s on 16 vCPUs (AMD EPYC).", "HSE06 single point, 4 runs (cell with vacuum): from 21 s (18 atoms, 16 k-points) to 95 s (54 atoms, 4 k-points) on 16 vCPUs, summing to 3.2 min.", "Together these used 5.3 vCPU-hours.", "These runs were for 4 cuts of its faces together."]}}